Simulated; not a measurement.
{"formula": "Au2InSn", "space_group": "Pm", "property": "Mössbauer parameters", "of": {"nucleus": "119Sn"}, "method": {"name": "r²SCAN", "program": "dft", "known_error": "In our tests its isomer shifts missed 27 measured ones by 0.12 mm/s on average, and its splittings were typically a quarter off, and too large for tin(II)."}, "notes": ["The parameters are for atoms at rest. Velocities are for the γ ray of 23.87 keV. The splitting has the sign of eQVzz, for the excited level's tabulated quadrupole moment Q of −132 mb (Stone, IAEA, INDC(NDS)-0833, 2021).", "The isomer shift is against CaSnO₃ or SnO₂, from the density at the nucleus by a straight line that is fitted to the measured shifts of 27 sites. How well it ranks similar crystals hasn't been tested.", "Spin–orbit coupling is left out, which can move the gradients at and beside Au, In and Sn. In our tests it moved some heavy elements' by next to nothing, and Bi's in Bi₂Se₃ by over half."], "caution": "The crystal's structure or ground state is in some doubt; see the notes after the results.", "values": {"sites": {"Sn": {"isomer_shift_mm_per_s": 2.41, "quadrupole_splitting_mm_per_s": 0.37, "Vzz_1e21_V_per_m2": -4.32, "asymmetry": 0.43, "Vzz_axis": "towards a neighbouring Au"}}}, "structure": {"cell": {"a": 4.165, "b": 3.869, "c": 5.579, "beta": 104.6}, "sites": [["Au", "1a", 0, 0, 0], ["Au", "1b", 0.3319, 0.5, 0.3789], ["In", "1a", 0.8507, 0, 0.4803], ["Sn", "1b", 0.4848, 0.5, 0.8975]], "relaxed_in": "r²SCAN", "starting_structure": "a calculated one from the Alexandria database"}, "ground_state": {"method": "r²SCAN", "program": "dft", "energy_above_hull_meV_per_atom": 29, "magnetic_order": "none"}, "notes_on_the_results": {"notes": ["By Löwdin's projections, Sn's valence shell holds 1.66 s and 2.55 p electrons, of which the p orbital along the axis of Vzz holds 0.89 electrons, and the two across it 0.83 each on average. These counts move charge from anions to cations, so they compare only between sites with like neighbours, and to about 0.03 electron. In our tests an imbalance of under 0.2 electron followed the gradient poorly. In a few test crystals an s electron was worth about +3.6 mm/s of shift, and a p electron −0.4.", "The remaining notes are on the crystal's structure and ground state.", "The crystal's relaxation moved far from the starting structure.", "The crystal lies 29 meV per atom above another structure of this formula, one from Alexandria in space group P2_1/m."]}, "run_times": {"this_property": ["r²SCAN single point with electric field gradients, 2 runs (4 atoms): 49 s (4,500 k-points) and 2.3 min (11,400 k-points) on 16 vCPUs (Intel Xeon).", "r²SCAN single point (4 atoms, 2,304 k-points): 34 s on 16 vCPUs (Intel Xeon).", "Together these used 59 vCPU-minutes."]}}